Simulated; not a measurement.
{"guest": "Mg", "face": "Mo(100)", "about": "Mg in place of Mo, from the face inwards. That bears on whether it gathers at the face of a growing film of Mo, or is buried in it.", "method": "Plane-wave PAW DFT in VASP 6.6.1, with its usual datasets at 450 eV. rev-vdW-DF2 made the structures, from the proposals of the learned potential PET-MAD. RPBE, BEEF-vdW and r²SCAN+rVV10 are single points on those, with all lengths scaled to each one's own lattice. The face is an ideal one, in a small cell with no other defect, and energies are electronic unless they say otherwise. The slab is Mo56, 9.3 Å thick with its lowest 16 atoms held, in a cell of 0.79 nm² by 22.9 Å. Its k-mesh is 3×3 for structures and 4×4 shifted for energies, which are extrapolated from a Gaussian smearing of 0.2 eV, and have a dipole correction. The slab's runs have no spin, and each state was tested for a magnet from one start in rev-vdW-DF2. Against rev-vdW-DF2's, lengths are +0.9% in RPBE, +0.6% in BEEF-vdW, +0.0% in r²SCAN+rVV10. The guest is counted from solid Mg, and the atom that it replaces from solid Mo.", "search": "One Mo atom was replaced in each of 4 of its planes. At each site, PET-MAD relaxed 32 starts up to 1.5 Å off the site, and DFT the lowest one or two that stayed within 2.4 Å of it and left the other atoms on theirs. Any structure in which whole planes of the film had slid was set aside, even if lower, since these values are for the unfaulted film. The guest may be lower between the atoms, on top of the face, or where a neighbour has filled the site, none of which is sought here, and nor is any barrier.", "known_errors": ["Our check against measurements, mostly quoted ones, had only lone atoms in pure metals, with no halogen and only two on a lattice site. It added the interstitials' zero-point energies. For the deepest H's energy against the enthalpy of solution in the bulk, in 14 cases (H), rev-vdW-DF2 was off by a mean 0.11 eV (24% of their mean size), and by 21% in the changes between them, which met our mark. The first figure is 42% in RPBE, 52% in BEEF-vdW and 23% in r²SCAN+rVV10. For the face's state against the deepest, beside the enthalpy of segregation, in 15 cases (C, S, Si and H), rev-vdW-DF2 was off by a mean 0.29 eV (23% of their mean size), and by 56% in the changes between them, which missed our mark. The first figure is 25% in RPBE, 25% in BEEF-vdW and 30% in r²SCAN+rVV10. Those on a lattice site were off by 0.70 eV (50%) and 0.75 eV (79%), against measurements that we had marked beforehand as weak.", "In random samples, the differences between a case's states and tops moved by a mean 0.01 eV (1% of their mean size) and at most 0.10 eV, in 174 cases, with two more k-points each way in rev-vdW-DF2. Lone atoms' formation energies then moved by a mean 0.01 eV (1% of their mean size) and at most 0.14 eV, in 171 cases. The Bader charges' grid wasn't tested.", "Our DFT code, a second code with its own datasets, differed on the energies between states and tops by a mean 0.02 eV (1% of their mean size) and at most 0.14 eV, in 122 cases, and in r²SCAN+rVV10 by a mean 0.02 eV (1% of their mean size) and at most 0.15 eV, in 122 cases. It didn't repeat the formation energies.", "On lattice sites, a larger slab moved those differences in rev-vdW-DF2 by a mean 0.11 eV (13% of their mean size) and at most 0.53 eV, in 18 cases, and the formation energies by a mean 0.09 eV (5% of their mean size) and at most 0.59 eV, in 20 cases.", "Between the atoms, a larger slab moved those differences in rev-vdW-DF2 by a mean 0.08 eV (4% of their mean size) and at most 0.37 eV, in 9 cases, and the formation energies by a mean 0.05 eV (4% of their mean size) and at most 0.20 eV, in 9 cases.", "With three times the starts, on the same potential, 1 of 119 states and 1 of 15 tops were new or over 0.05 eV lower."], "sites": [{"site_under_the_outermost_atoms_Å": 0.0, "the_guest_lies": "in the site", "formation_energy_eV": {"rev-vdW-DF2": -1.39, "RPBE": -1.2, "BEEF-vdW": -1.25, "r²SCAN+rVV10": -1.37, "range": "0.19 eV, 15% of their mean size", "signs": "agree"}, "energy_over_that_at_4.6_Å_eV": {"rev-vdW-DF2": -2.64, "RPBE": -2.45, "BEEF-vdW": -2.49, "r²SCAN+rVV10": -2.72, "range": "0.27 eV, 10% of their mean size", "signs": "agree"}, "in_rev-vdW-DF2": {"move_off_the_site_Å": 0.53, "height_over_the_clean_face's_outermost_atoms_Å": 0.45, "nearest_neighbours_Å": {"Mo": [2.9, 2.93, 2.93, 2.95, 3.18, 3.18, 3.28, 3.28, 3.44]}, "bader_charge_e": 1.21, "largest_move_of_a_film_atom_Å": 0.18, "it_and_its_neighbours_Å": "Mg 0.00 0.00 0.45; Mo 2.15 0.00 -1.49; Mo -0.08 2.25 -1.43; Mo -0.08 -2.25 -1.43; Mo -2.29 0.00 -1.41; Mo -2.25 -2.19 -0.06; Mo -2.25 2.19 -0.06; Mo 2.38 2.21 -0.02; Mo 2.38 -2.22 -0.02; Mo -0.07 0.00 -2.99"}}, {"site_under_the_outermost_atoms_Å": 1.4, "the_guest_lies": "in the site", "formation_energy_eV": {"rev-vdW-DF2": 1.03, "RPBE": 1.06, "BEEF-vdW": 1.02, "r²SCAN+rVV10": 1.15, "range": "0.13 eV, 12% of their mean size", "signs": "agree"}, "energy_over_that_at_4.6_Å_eV": {"rev-vdW-DF2": -0.22, "RPBE": -0.19, "BEEF-vdW": -0.21, "r²SCAN+rVV10": -0.2, "range": "0.03 eV, 15% of their mean size", "signs": "agree"}, "in_rev-vdW-DF2": {"move_off_the_site_Å": 0.29, "height_over_the_clean_face's_outermost_atoms_Å": -1.15, "nearest_neighbours_Å": {"Mo": [2.92, 2.92, 2.92, 2.92, 2.95, 2.95, 2.95, 2.95, 3.11, 3.11, 3.11, 3.11, 3.4]}, "bader_charge_e": 1.4, "largest_move_of_a_film_atom_Å": 0.67, "it_and_its_neighbours_Å": "Mg 0.00 0.00 -1.15; Mo 2.23 0.00 -3.03; Mo 0.00 -2.23 -3.03; Mo 0.00 2.23 -3.03; Mo -2.23 0.00 -3.04; Mo 0.00 -2.67 0.11; Mo 2.67 0.00 0.11; Mo -2.67 0.00 0.11; Mo 0.00 2.67 0.11; Mo 2.19 -2.19 -1.42; Mo -2.19 -2.19 -1.42; Mo -2.19 2.19 -1.42; Mo 2.19 2.19 -1.42; Mo 0.00 0.00 -4.55"}}, {"site_under_the_outermost_atoms_Å": 3.0, "the_guest_lies": "in the site", "formation_energy_eV": {"rev-vdW-DF2": 0.67, "RPBE": 0.69, "BEEF-vdW": 0.67, "r²SCAN+rVV10": 0.77, "range": "0.10 eV, 14% of their mean size", "signs": "agree"}, "energy_over_that_at_4.6_Å_eV": {"rev-vdW-DF2": -0.57, "RPBE": -0.56, "BEEF-vdW": -0.57, "r²SCAN+rVV10": -0.58, "range": "0.02 eV, 4% of their mean size", "signs": "agree"}, "in_rev-vdW-DF2": {"move_off_the_site_Å": 0.01, "height_over_the_clean_face's_outermost_atoms_Å": -3.04, "nearest_neighbours_Å": {"Mo": [2.76, 2.76, 2.76, 2.77, 2.77, 2.79, 2.79, 2.79, 2.98, 3.1, 3.12, 3.12, 3.15, 3.15]}, "bader_charge_e": 1.48, "largest_move_of_a_film_atom_Å": 0.11, "it_and_its_neighbours_Å": "Mg 0.00 0.00 -3.04; Mo 2.26 0.00 -4.62; Mo -0.01 2.27 -4.62; Mo -0.01 -2.27 -4.62; Mo -2.24 0.00 -1.41; Mo -2.28 0.00 -4.62; Mo -0.01 2.26 -1.40; Mo -0.01 -2.26 -1.40; Mo 2.25 0.00 -1.39; Mo 0.12 0.00 -0.06; Mo -0.01 0.00 -6.14; Mo 2.20 2.21 -3.04; Mo 2.20 -2.21 -3.04; Mo -2.23 -2.22 -3.03; Mo -2.23 2.22 -3.03"}}, {"site_under_the_outermost_atoms_Å": 4.6, "the_guest_lies": "in the site", "formation_energy_eV": {"rev-vdW-DF2": 1.25, "RPBE": 1.25, "BEEF-vdW": 1.24, "r²SCAN+rVV10": 1.35, "range": "0.11 eV, 9% of their mean size", "signs": "agree"}, "in_rev-vdW-DF2": {"move_off_the_site_Å": 0.0, "height_over_the_clean_face's_outermost_atoms_Å": -4.59, "nearest_neighbours_Å": {"Mo": [2.77, 2.78, 2.78, 2.78, 2.78, 2.78, 2.78, 2.78, 3.11, 3.12, 3.12, 3.13, 3.13, 3.14]}, "bader_charge_e": 1.47, "largest_move_of_a_film_atom_Å": 0.07, "it_and_its_neighbours_Å": "Mg 0.00 0.00 -4.59; Mo -2.26 0.00 -2.99; Mo 2.26 0.00 -6.20; Mo -2.26 0.00 -6.20; Mo 2.28 0.00 -3.00; Mo -0.01 2.26 -6.21; Mo -0.01 -2.26 -6.21; Mo -0.01 -2.28 -3.00; Mo -0.01 2.28 -3.00; Mo 0.03 0.00 -1.49; Mo 2.20 -2.21 -4.60; Mo 2.20 2.21 -4.60; Mo -2.22 2.21 -4.60; Mo -2.22 -2.21 -4.60; Mo 0.00 0.00 -7.73"}}], "doubts": ["Some of these results are doubtful; see the notes after them."], "notes_on_the_results": {"doubts": ["The state at 4.6 Å may be a magnet, as its test with spin gave no usable energy."]}, "run_times": ["rev-vdW-DF2 single points on a crystal at several volumes in VASP, 2 runs (1 to 2 atoms): 353 to 495 s each on 16 vCPUs (AMD EPYC).", "RPBE single points on a crystal at several volumes in VASP, 2 runs (1 to 2 atoms): 25 to 32 s each on 16 vCPUs (AMD EPYC).", "BEEF-vdW single points on a crystal at several volumes in VASP, 2 runs (1 to 2 atoms): 420 to 449 s each on 16 vCPUs (AMD EPYC).", "r²SCAN+rVV10 single points on a crystal at several volumes in VASP, 2 runs (1 to 2 atoms): 94 to 168 s each on 16 vCPUs (AMD EPYC).", "a search with the learned potential PET-MAD, 5 runs (56 atoms): 45 to 74 s each on 16 vCPUs (AMD EPYC, Intel Xeon).", "rev-vdW-DF2 relaxation of a slab in VASP, with the learned potential PET-MAD choosing the steps, 6 runs (56 atoms): 1,474 to 3,651 s each on 16 vCPUs (AMD EPYC, Intel Xeon).", "rev-vdW-DF2 single point on a slab in VASP, with Bader's charges by critic2, 5 runs (56 atoms): 713 to 1,533 s each on 16 vCPUs (AMD EPYC).", "RPBE, BEEF-vdW and r²SCAN+rVV10 single points on a slab in VASP, 5 runs (56 atoms): 3,007 to 4,346 s each on 16 vCPUs (AMD EPYC).", "rev-vdW-DF2 test for spin in VASP, 5 runs (56 atoms): 1,764 to 13,003 s each on 16 vCPUs (AMD EPYC, Intel Xeon)."]}